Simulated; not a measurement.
{"formula": "NpFe2", "space_group": "Fd-3m", "property": "relaxed structure and formation energy", "method": {"name": "r²SCAN", "program": "dft", "known_error": "On compounds of Pa to Cm in our tests, with or without rVV10, it missed over 50 measured formation enthalpies by 0.07 to 0.08 eV per atom and 147 volumes by 2.2% on average."}, "notes": ["A learned potential took the relaxation's first steps, and DFT finished it. No distortion of lower symmetry was looked for, except any that an order of spins or orbitals brings, so the crystal may be unstable against one.", "The values with spin–orbit coupling rest on a further run, with no atom moved and the spins started along c. All the others leave it out. With Pa to Cm we haven't tested the coupling's effect on the formation energy against measurement, and it can differ much between functionals and between programs.", "The hull is built from a list of measured and predicted phases of these elements, in the same method. Most of those were relaxed by a learned potential and then loosely by DFT, which in a few left the potential's cell as it was.", "In our tests the cohesive energies of 22 transition metals missed by 0.4 eV per atom on average, and a compound carries its elements' errors in proportion.", "In our tests the cohesive energies of Th to Cm missed by up to 1 eV per atom.", "The states at the Fermi level are averaged over about 0.1 eV.", "Our list of phases has no other structure of this formula, so none was compared.", "r²SCAN puts the magnetic metals Cr, Fe and Co too low in energy beside many of their compounds, so one that has been made can seem unstable, most of all where that element is among its competing phases. In our tests, the formation energies of CoSb, Co₂P, Zr₂Co, HfCo₂, FeGe, FeSi and Cr₃Si lay about 0.1 to 0.2 eV per atom above measured ones, but those of Pt's alloys with Cr or Fe (CrPt₃, FePt, FePt₃ and Fe₃Pt) lay about as far below.", "A partly filled 5f shell has several states in r²SCAN, and a calculation can end in one that is up to 0.1 eV per atom above the lowest, with another gap and another ranking of the magnetic orders. In our tests, r²SCAN's volumes for metals with moments on uranium, plutonium or americium ran from 6% too small to 15% too large.", "The moments on neptunium are the spins alone, without the orbital moment, which opposes the spin and is usually as large or larger. The real moments on neptunium, and their order, may be quite different, and in many such metals they vanish.", "Neptunium has no stable isotope, so this crystal is radioactive.", "DFT can miss strong correlation in the 5f bands of neptunium, so the real states at the Fermi level may be quite different.", "r²SCAN can give a metal moments that are too large, or that the real one lacks, and can choose the wrong order."], "caution": "Some of these results are doubtful; see the notes after them.", "values": {"formation_energy_eV_per_atom": 0.016, "energy_above_hull_meV_per_atom": 16, "cohesive_energy_eV_per_atom": 4.55, "band_gap_eV": 0.0, "states_at_fermi_level_per_eV_per_atom": 1.4, "unenhanced_sommerfeld_coefficient_mJ_per_K2_per_mol_of_atoms": 3.3, "density_g_per_cm3": 12.27, "volume_Å3_per_atom": 15.74, "magnetic_order": "ferrimagnetic", "kind_of_order_is_decided_in_this_method": true, "net_moment_μB_per_formula_unit": 0.06, "formation_energy_with_spin_orbit_eV_per_atom": -0.003, "band_gap_with_spin_orbit_eV": 0.0, "states_at_fermi_level_with_spin_orbit_per_eV_per_atom": 1.17, "dimensions_of_bonding": 3, "is_polar": false, "nearest_neighbours_Å": {"Fe–Fe": 2.56, "Np–Fe": 3.0}, "neighbours": {"Np": "12 Fe at 3.00 Å and 4 Np at 3.13 Å", "Fe": "6 Fe at 2.56 Å and 6 Np at 3.00 Å [icosahedron]"}, "lowest_mixture_of_other_formulas": [{"formula": "Fe", "share_of_atoms": 0.667}, {"formula": "Np", "share_of_atoms": 0.333}], "energy_above_that_mixture_meV_per_atom": 16}, "measured": ["The measured magnetic order is ferromagnetic, by magnetisation and neutron diffraction (Aldred et al., Physical Review B, 1975).", "The measured ordered moment of its Np atoms is 1.09 μB, by neutron diffraction, on a polycrystal (quoted by Wilhelm et al., arXiv:1303.2496, 2013). In Np the orbital moment opposes the spin and is often the larger, so the measured moment can't be compared with a calculated spin, and any nearness of the two is chance.", "The measured Curie temperature is about 500 K (Aldred et al., Physical Review B, 1975).", "A real order can be non-collinear, or repeat over a longer distance than any of the few arrangements that are calculated.", "An ordered moment that is measured by neutrons includes the orbital part, and in an antiferromagnet is lowered by zero-point fluctuations of the spins, while a calculated one is the spin within a sphere.", "Measured: saturation moment per atom 0.867 μB (cubic Laves phase (MgCu2 type), magnetization).", "Measured: volume 15.19 Å³/atom (diffraction)."], "structure": {"origin_choice": 2, "cell": {"a": 7.228}, "sites": [["Np", "8a", 0.125, 0.125, 0.125], ["Fe", "16d", 0.5, 0.5, 0.5]], "relaxed_in": "r²SCAN", "before_relaxation": {"source": "a calculated one from the Materials Project", "left_out_as_compressed": true, "compared_with": "the relaxed cell, which is over 3% larger"}}, "notes_on_the_results": {"notes": ["The formation energy is relative to α-Np and ferromagnetic bcc Fe.", "The relaxed crystal is itself among the listed phases, one from the Materials Project, and the Materials Project or the COD lists a sample in its space group.", "Spin–orbit coupling's change in the states at the Fermi level is so large that it may come from a sharp peak in the density of states, and is then unreliable."]}, "run_times": {"relaxation_and_ground_state": ["r²SCAN single point, 14 runs (spin-polarised): from 10 s (6 atoms, 5×5×5 k-mesh) to 2.0 min (6 atoms, 8×8×8 k-mesh, light settings) on 4 vCPUs (AMD EPYC), summing to 13 min.", "r²SCAN single point, 3 runs (spin-polarised, light settings): from 18 s to 82 s (both of those: 6 atoms, 8×8×8 k-mesh) on 16 vCPUs (AMD EPYC), summing to 2.6 min.", "r²SCAN relaxation (6 atoms, 8×8×8 k-mesh, spin-polarised, 7 steps): 89 s on 4 vCPUs (AMD EPYC).", "r²SCAN relaxation, 2 runs (6 atoms, 432 k-points, spin-polarised): 23 s (2 steps) and 2.1 min (10 steps) on 16 vCPUs (AMD EPYC).", "r²SCAN single point with band energies (6 atoms, 1,024 k-points, bands at 96 k-points, spin-polarised): 50 s on 4 vCPUs (AMD EPYC).", "r²SCAN single point with density of states (6 atoms, 6×6×6 k-mesh, 12×12×12 k-mesh for the density of states, spin-polarised): 19 s on 4 vCPUs (AMD EPYC).", "r²SCAN+SOC single point with density of states (6 atoms, 6×6×6 k-mesh, 12×12×12 k-mesh for the density of states): 74 s on 16 vCPUs (AMD EPYC).", "Together these used 2.8 vCPU-hours."]}}